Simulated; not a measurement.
{"material": "amorphous Sn₆₉Zn₃₁ oxide", "family": "amorphous oxide semiconductors", "design": {"base": "Sn", "second": "Zn", "second_percent": 31, "third": null, "third_percent": 0, "fourth": null, "fourth_percent": 0}, "nominal_atomic_percent": {"O": 62.83, "Sn": 25.65, "Zn": 11.52}, "method": "One cell of this glass, which learned potentials quenched from the melt and DFT then relaxed. One cell's values scatter about the glass's. Springs kept the hot anions from pairing. So fast a quench leaves more disorder than a real glass has, and the composition may really crystallise or unmix. VASP then calculated the cells in r²SCAN+rVV10 at one k-point, without spin. A cell counts as relaxed if no force is over 0.15 eV/Å. A learned potential proposes how the ions follow a strain or a field, and directions in which it slides are pinned. That can leave one cell's modulus a fifth too high. The moduli are Voigt's averages, an upper bound. Neighbours are counted within 1.32 times the cation's usual distance to its three nearest anions, and their means are over the cations. The mean bond length averages each kind of bond's median. The formation energy is from the elements' crystals and molecules, whose runs had their own cutoff and k-meshes, with no correction. The electrons' responses are plain r²SCAN's. The spectrum is of independent electrons on a finer mesh, with the empty bands raised by HSE06's shift. Tauc's line is fitted where α is 30,000 to 200,000 per cm, and no gap is given where it ends well below the cells' lowest transitions. The index is at 633 nm, from ε∞ in a finite field, with that spectrum's dispersion.", "check_against_measurements": {"summary": "Against measurements on dense films and bulk glasses of oxides and oxynitrides, this method's mean error, and its root-mean-square error in a change, were: density 1% low and 5% (45 cases); Young's modulus 18% low and 21% (29 cases); index 1% high and 3% (34 cases); dielectric constant κ 3% low and 37% (76 cases); Tauc gap 13% low and 23% (31 cases, and 1 with no value). Over amorphous materials of all sorts, they were 1% high and 2% for 50 bond lengths, and 1% high and 13% for 53 coordination numbers. No formation energy or thermal conductivity was compared.", "properties": {"density": {"bar": "met", "least_change_taken_as_resolved": "12%"}, "Young's modulus": {"bar": "missed, with an error in a change of 21% (23% among films), against a bar of 11% and 64% for predicting no change", "least_change_taken_as_resolved": "26%"}, "refractive index": {"bar": "missed, with an error in a change of 4.1% among films, against a bar of 3.5% and 19% for predicting no change", "least_change_taken_as_resolved": "7%"}, "dielectric constant κ": {"bar": "missed, with an error in a change of 37% (45% among films), against a bar of 15% and 90% for predicting no change", "least_change_taken_as_resolved": "57%"}, "mean bond length": {"bar": "missed, with an error in a change of 2.7% among films, against a bar of 2% and 22% for predicting no change", "least_change_taken_as_resolved": "4%"}, "mean coordination number": {"bar": "missed, with an error in a change of 13% (15% among films), against a bar of 10% and 69% for predicting no change", "least_change_taken_as_resolved": "17%"}}}, "atoms_in_the_cell": {"O": 64, "Sn": 26, "Zn": 12}, "density_g_per_cm3": 6.467, "youngs_modulus_gpa": 147.799, "mean_coordination": 5.474, "mean_bond_length_angstrom": 2.053, "formation_energy_ev_per_atom": -1.731, "bulk_modulus_gpa": 133.573, "shear_modulus_gpa": 56.173, "failures": [], "structure_from_the_learned_potential": {"cubic_cell_side_angstrom": 10.847, "positions_angstrom": {"O": [[0.097, 4.947, 2.838], [5.334, 10.496, 0.533], [8.85, 3.104, 3.085], [3.062, 8.636, 3.889], [9.911, 2.697, 0.651], [0.794, 0.903, 1.412], [10.466, 10.504, 6.765], [5.197, 1.401, 8.109], [7.161, 7.929, 5.188], [2.003, 8.504, 6.631], [6.875, 2.334, 4.571], [1.429, 1.72, 6.886], [10.529, 7.424, 7.192], [9.683, 5.405, 5.285], [9.705, 1.809, 8.755], [0.928, 2.612, 4.057], [9.339, 10.677, 0.977], [10.418, 10.134, 9.353], [6.991, 1.449, 1.602], [9.993, 2.661, 6.004], [4.056, 1.352, 5.795], [5.134, 6.609, 4.14], [1.303, 7.495, 9.117], [6.238, 4.321, 1.709], [9.955, 8.563, 4.712], [5.519, 0.064, 3.551], [7.484, 3.346, 6.93], [7.215, 3.226, 10.197], [5.022, 4.05, 6.042], [3.683, 6.682, 1.648], [8.358, 8.912, 7.524], [9.16, 6.958, 9.62], [9.041, 5.054, 0.796], [1.335, 4.572, 6.715], [1.39, 1.938, 9.57], [6.68, 6.157, 10.09], [2.751, 4.725, 4.177], [4.609, 9.49, 5.978], [1.709, 10.657, 4.916], [4.211, 6.469, 6.863], [5.816, 8.757, 8.063], [9.285, 7.661, 2.104], [0.901, 4.538, 9.678], [3.198, 3.231, 8.309], [1.274, 6.766, 4.279], [7.574, 9.721, 2.664], [3.704, 5.227, 10.393], [0.659, 9.006, 2.738], [0.835, 6.417, 0.729], [7.116, 5.042, 4.523], [4.436, 2.783, 2.959], [2.419, 9.107, 0.389], [4.328, 2.075, 0.04], [3.968, 7.842, 9.536], [6.525, 7.036, 1.715], [3.13, 0.497, 2.696], [1.95, 3.554, 1.217], [7.381, 0.467, 6.533], [9.7, 0.482, 3.87], [9.769, 4.509, 8.067], [7.516, 0.389, 9.577], [7.49, 6.321, 7.203], [7.544, 8.624, 10.584], [2.872, 10.225, 8.432]], "Sn": [[7.3, 7.661, 8.789], [8.227, 6.887, 0.621], [10.655, 0.966, 10.551], [3.265, 6.614, 3.625], [3.798, 10.573, 4.487], [8.465, 3.672, 5.092], [8.943, 7.314, 5.962], [0.186, 4.468, 0.885], [1.172, 8.723, 4.751], [5.93, 5.926, 5.894], [10.725, 6.12, 8.73], [7.375, 10.412, 0.582], [5.97, 2.127, 6.372], [5.312, 5.761, 0.686], [0.733, 9.192, 8.033], [2.514, 7.155, 10.779], [9.585, 9.575, 2.768], [0.74, 4.694, 4.739], [3.906, 8.365, 7.53], [4.866, 1.18, 1.87], [2.861, 3.338, 10.298], [3.22, 1.263, 7.683], [0.216, 1.084, 5.357], [0.384, 3.083, 7.971], [8.777, 0.051, 7.996], [7.939, 3.326, 1.225]], "Zn": [[6.6, 7.949, 3.356], [3.313, 4.588, 6.824], [10.448, 1.958, 2.604], [6.556, 9.539, 6.356], [8.214, 3.576, 8.675], [7.404, 0.719, 3.636], [2.575, 2.963, 3.035], [3.992, 9.69, 10.286], [1.869, 10.221, 1.788], [5.765, 3.907, 3.642], [0.155, 6.907, 2.522], [6.011, 1.793, 9.783]]}}, "structure_relaxed_by_dft": {"cubic_cell_side_angstrom": 10.792, "positions_angstrom": {"O": [[0.124, 4.943, 2.77], [5.303, 10.434, 0.579], [8.794, 3.106, 3.084], [3.039, 8.629, 3.798], [9.895, 2.616, 0.652], [0.814, 0.852, 1.482], [10.431, 10.444, 6.739], [5.121, 1.31, 8.109], [7.128, 7.872, 5.185], [2.002, 8.43, 6.538], [6.807, 2.339, 4.595], [1.347, 1.79, 6.905], [10.488, 7.38, 7.168], [9.612, 5.375, 5.254], [9.839, 1.702, 8.787], [0.864, 2.622, 4.076], [9.324, 10.567, 0.963], [10.422, 9.974, 9.347], [7.002, 1.432, 1.605], [9.819, 2.596, 6.036], [3.956, 1.341, 5.837], [5.101, 6.632, 4.121], [1.429, 7.374, 8.983], [6.222, 4.267, 1.7], [9.894, 8.542, 4.694], [5.514, 0.109, 3.572], [7.352, 3.415, 6.958], [7.239, 3.243, 10.089], [4.946, 4.051, 5.956], [3.656, 6.579, 1.629], [8.345, 8.878, 7.485], [9.157, 6.99, 9.587], [9.011, 5.005, 0.743], [1.222, 4.599, 6.682], [1.777, 1.589, 9.615], [6.7, 6.022, 9.93], [2.739, 4.709, 4.185], [4.597, 9.398, 5.898], [1.684, 10.625, 4.879], [4.165, 6.446, 6.84], [5.8, 8.765, 8.002], [9.237, 7.587, 2.114], [0.853, 4.308, 9.549], [3.273, 3.268, 8.256], [1.255, 6.744, 4.234], [7.513, 9.631, 2.654], [3.688, 5.182, 10.299], [0.649, 8.939, 2.692], [0.813, 6.32, 0.564], [7.071, 5.077, 4.484], [4.396, 2.804, 2.958], [2.386, 9.024, 0.358], [4.45, 2.162, 0.083], [4.06, 7.782, 9.518], [6.483, 6.951, 1.657], [3.126, 0.542, 2.697], [1.966, 3.506, 1.198], [7.362, 0.503, 6.513], [9.603, 0.47, 3.88], [9.555, 4.612, 8.075], [7.508, 0.366, 9.534], [7.422, 6.26, 7.228], [7.441, 8.557, 10.563], [2.843, 10.072, 8.357]], "Sn": [[7.265, 7.689, 8.751], [8.213, 6.838, 0.614], [10.758, 0.879, 10.498], [3.242, 6.596, 3.595], [3.78, 10.555, 4.489], [8.358, 3.669, 5.083], [8.909, 7.28, 5.943], [0.193, 4.376, 0.846], [1.16, 8.691, 4.702], [5.872, 5.919, 5.866], [10.71, 6.086, 8.722], [7.346, 10.364, 0.596], [5.868, 2.139, 6.394], [5.305, 5.665, 0.636], [0.768, 9.111, 7.976], [2.561, 7.079, 10.69], [9.523, 9.51, 2.754], [0.725, 4.721, 4.681], [3.891, 8.342, 7.497], [4.879, 1.213, 1.878], [2.89, 3.264, 10.231], [3.095, 1.272, 7.781], [0.201, 1.086, 5.352], [0.122, 3.144, 7.81], [8.763, 0.072, 7.969], [7.921, 3.284, 1.183]], "Zn": [[6.559, 7.887, 3.322], [3.231, 4.577, 6.768], [10.357, 1.92, 2.593], [6.529, 9.536, 6.29], [7.686, 4.383, 8.626], [7.405, 0.713, 3.695], [2.529, 2.883, 3.037], [3.997, 9.633, 10.256], [1.942, 10.121, 1.809], [5.705, 3.92, 3.653], [0.209, 6.886, 2.392], [6.056, 1.818, 9.679]]}}, "run_times": ["melt and quench on the learned potential PET-MAD-S 1.6 (with VASP's single points, to correct its pressure), 6 runs (100 to 102 atoms): 2,523 to 4,357 s each on 16 vCPUs (AMD EPYC, Intel Xeon).", "r²SCAN+rVV10 relaxation in VASP, 6 runs (100 to 102 atoms): 787 to 3,194 s each on 16 vCPUs (AMD EPYC, Intel Xeon).", "r²SCAN response to a field in VASP, 4 runs (100 to 102 atoms): 1,913 to 3,780 s each on 16 vCPUs (AMD EPYC).", "r²SCAN+rVV10 force constants in VASP, 4 runs (100 to 102 atoms): 1,365 to 2,144 s each on 16 vCPUs (AMD EPYC).", "r²SCAN+rVV10 elastic constants in VASP, 6 runs (100 to 102 atoms): 2,957 to 6,026 s each on 16 vCPUs (AMD EPYC, Intel Xeon).", "HSE06 levels in VASP, 4 runs (100 to 102 atoms): 190 to 420 s each on 16 vCPUs (AMD EPYC, Intel Xeon).", "r²SCAN optical spectrum in VASP, 4 runs (100 to 102 atoms): 1,336 to 2,072 s each on 16 vCPUs (AMD EPYC, Intel Xeon)."]}